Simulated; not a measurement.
{"formula": "BaSe", "space_group": "Fm-3m", "property": "relaxed structure and ground state", "method": {"name": "optB88-vdW", "program": "VASP 6.6.1", "in_general": "The crystal is relaxed with density functional theory in VASP, a plane-wave PAW code, using optB88-vdW, a nonlocal van der Waals functional, with spin. DFT starts from a learned potential's guess (PET-MAD or PET-OMat) where that lies near the starting structure, and from the starting structure too where the guess goes far. A few collinear magnetic orders are tried wherever a moment survives, and the relaxation keeps the starting symmetry unless such an order lowers it. All this is at 0 K, for perfectly ordered crystals, without zero-point energy, spin–orbit coupling or a Hubbard U. VASP gives the energies, forces and stresses, and our own optimiser moves the atoms and the cell, with the stress corrected for the finite cutoff."}, "structure": {"cell": {"a": 6.62}, "sites": [["Ba", "4a", 0, 0, 0], ["Se", "4b", 0.5, 0.5, 0.5]], "relaxed_in": "optB88-vdW", "starting_structure": "a measured one from the Crystallography Open Database", "before_relaxation": {"space_group": "Fm-3m", "cell": {"a": 6.6}, "sites": [["Ba", "4a", 0, 0, 0], ["Se", "4b", 0.5, 0.5, 0.5]]}}, "values": {"volume_Å3_per_atom": 36.26, "density_g_per_cm3": 4.95, "formation_energy_eV_per_atom": -2.196, "band_gap_eV": 1.98, "least_direct_gap_eV": 2.18, "magnetic_order": "none"}, "measured": ["Measured at an unlisted temperature: a = 6.600 Å (Wyckoff, Crystal Structures, volume 1, 1963; COD 9008601). The relaxed volume is 0.9% larger."], "notes_on_the_results": {"notes": ["Relaxed BaSe: space group Fm-3m, 2 atoms in the primitive cell, 36.26 Å³ per atom, 4.95 g/cm³", "Neighbours: Ba has 6 Se at 3.31 Å [BaSe₆ octahedron]. Se has 6 Ba at 3.31 Å.", "Formation energy: −2.196 eV per atom, from bcc Ba (space group Im-3m) and trigonal Se (space group P3_121).", "Magnetism: no moments survive from a start with parallel spins.", "Band gap (optB88-vdW): 1.98 eV, indirect, from Γ to X. The least direct gap is 2.18 eV, at X."]}, "run_times": {"this_calculation": ["VASP, optB88-vdW single point (2 atoms, 4×4×4 k-mesh, spin-polarised, light settings): 20 s on 16 vCPUs (AMD EPYC).", "The learned potential PET-OMat, finite-difference Hessian to precondition DFT's relaxation, 2 runs (2 atoms): 8 to 10 s each on 4 vCPUs (AMD EPYC).", "VASP, optB88-vdW relaxation, 2 runs (2 atoms): 35 s (4×4×4 k-mesh, 4 steps) and 45 s (7×7×7 k-mesh, 3 steps) on 16 vCPUs (AMD EPYC).", "VASP, optB88-vdW single point with band energies (2 atoms, 5×5×5 k-mesh, bands at 60 k-points): 27 s on 16 vCPUs (AMD EPYC).", "Together these used 35 vCPU-minutes."]}}